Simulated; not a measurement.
{"formula": "RbAg2PSeS3", "space_group": "Cm", "property": "relaxed structure and formation energy", "method": {"name": "r²SCAN", "program": "dft", "known_error": "On compounds other than oxides and halides in our tests, it missed measured formation enthalpies by 0.06 eV per atom and volumes by 1.6% on average. Its competing phases and elements may have used any of our builds. Put on one zero, their energies agreed within 0.13 meV per atom in nine of ten, but about one magnetic run in fifty ended in another state."}, "notes": ["A learned potential took the relaxation's first steps, and DFT finished it. No distortion of lower symmetry was looked for, except any that an order of spins or orbitals brings, so the crystal may be unstable against one.", "The hull is built from a list of measured and predicted phases of these elements, in the same method. Most of those were relaxed by a learned potential and then loosely by DFT, which in a few left the potential's cell as it was.", "In our tests the cohesive energies of 22 transition metals missed by 0.4 eV per atom on average, and a compound carries its elements' errors in proportion.", "A label such as S1 counts that element's sites, in the structure's order.", "Our list of phases has no other structure of this formula, so none was compared.", "r²SCAN puts Cu's and Ag's filled d levels too high, so such a compound's gap is typically 0.6 to 1.1 eV too narrow, and can close."], "structure": {"cell": {"a": 8.478, "b": 9.489, "c": 6.314, "beta": 130.4}, "sites": [["Rb", "2a", 0, 0, 0], ["Ag", "4b", 0.0136, 0.2546, 0.5354], ["P", "2a", 0.5256, 0, 0.0423], ["Se", "2a", 0.1959, 0, 0.652], ["S", "2a", 0.5432, 0, 0.3828], ["S", "4b", 0.1619, 0.3211, 0.0434]], "relaxed_in": "r²SCAN", "before_relaxation": {"source": "a calculated one from the Open Quantum Materials Database", "space_group": "Cm", "cell": {"a": 8.652, "b": 9.533, "c": 6.412, "beta": 131.2}, "sites": [["Rb", "2a", 0, 0, 0], ["Ag", "4b", 0.0016, 0.2561, 0.5066], ["P", "2a", 0.5175, 0, 0.0261], ["Se", "2a", 0.1815, 0, 0.6441], ["S", "2a", 0.5503, 0, 0.3765], ["S", "4b", 0.1479, 0.3213, 0.0181]]}}, "values": {"formation_energy_eV_per_atom": -0.559, "energy_above_hull_meV_per_atom": 6, "cohesive_energy_eV_per_atom": 3.22, "band_gap_eV": 1.4, "gap_is_direct": false, "least_direct_gap_eV": 1.97, "density_g_per_cm3": 4.36, "volume_Å3_per_atom": 24.18, "magnetic_order": "none", "dimensions_of_bonding": 3, "is_polar": true, "nearest_neighbours_Å": {"P–S": 2.05, "P–Se": 2.23, "Ag–S": 2.59, "Rb–S": 3.26}, "neighbours": {"Rb": "6 S at 3.26 to 3.55 Å and 2 Se at 3.29 and 3.51 Å [distorted RbS₆Se₂ triangular dodecahedron]", "Ag": "3 S (1 at 2.59, 1 at 2.65 and 1 at 2.66 Å) and 1 Se at 2.70 Å [AgS₃Se, with angles of 95 to 141°]", "P": "3 S (2 at 2.05 and 1 at 2.06 Å) and 1 Se at 2.23 Å", "Se": "1 P at 2.23 Å, 2 Ag at 2.70 Å and 2 Rb at 3.29 and 3.51 Å", "S1": "1 P at 2.06 Å, 2 Ag at 2.59 Å and 2 Rb at 3.26 and 3.55 Å", "S2": "1 P at 2.05 Å, 2 Ag at 2.65 and 2.66 Å and 2 Rb at 3.28 and 3.49 Å"}, "shortest_distances_of_other_pairs_Å": {"Rb–Ag": 3.86}, "lowest_mixture_of_other_formulas": [{"formula": "RbAg2PS4", "space_group": "I222", "share_of_atoms": 0.333, "formation_energy_eV_per_atom": -0.591, "structure_is_from": "Alexandria"}, {"formula": "Ag7PSe6", "space_group": "P2_13", "share_of_atoms": 0.292, "formation_energy_eV_per_atom": -0.167, "structure_is_from": "the Materials Project"}, {"formula": "Rb2P2S6", "space_group": "Immm", "share_of_atoms": 0.208, "formation_energy_eV_per_atom": -0.817, "structure_is_from": "the Materials Project"}, {"formula": "Rb2AgPS4", "space_group": "P-1", "share_of_atoms": 0.167, "formation_energy_eV_per_atom": -0.896, "structure_is_from": "the Materials Project"}], "energy_above_that_mixture_meV_per_atom": 6}, "notes_on_the_results": {"notes": ["Through its 1 Se and 3 S, Ag shares corners with 4 Ag (Ag–S/Se–Ag 127 to 130°) and 4 P. Through its 1 Se and 3 S, P shares corners with 8 Ag. That count leaves out Rb.", "The formation energy is relative to bcc Rb, fcc Ag, black P (measured enthalpies usually start from red P or else from white P, which lies higher), trigonal Se and orthorhombic S₈.", "No moments survive from a start with parallel spins.", "The band gap is indirect, from the zone-boundary point k = (1, 0, −0.5) to Γ. The least direct gap lies at the zone-boundary point k = (1, 0, −0.5). Here k is in the reciprocal axes of the conventional cell."]}, "run_times": {"relaxation_and_ground_state": ["The learned potential PET-MAD, first guess at the structure, which DFT may not use (8 atoms): 12 s on 4 vCPUs (AMD EPYC).", "r²SCAN single point, 2 runs (8 atoms): 10 s (60 k-points, spin-polarised) and 13 s (192 k-points) on 4 vCPUs (AMD EPYC).", "r²SCAN relaxation (8 atoms, 60 k-points, 5 steps): 11 s on 4 vCPUs (AMD EPYC).", "r²SCAN single point with band energies, 2 runs (8 atoms, 60 k-points): 7 s (bands at 10 k-points) and 15 s (bands at 104 k-points) on 4 vCPUs (AMD EPYC).", "Together these used 4.5 vCPU-minutes."]}}